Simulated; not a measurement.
{"molecule": "Rh(O2CH)", "what": "How (formato)rhodium ionises, takes up an electron and breaks into ions, in the gas", "formula": "CHO2Rh", "ligands": {"O2CH": "formato"}, "about": "Each species is calculated as one molecule in vacuum, in its lowest form found. Molecules are chosen to fill series, and some have never been made.", "series": ["The ions of M(O2CH), in the gas", "The ions of RhX, in the gas", "The ions of Rh(O2CH)ₙ, in the gas", "Ions by the loss of O2CH from M(O2CH), in the gas", "Ions by the loss of X from RhX, in the gas", "Ions by the loss of O2CH from Rh(O2CH)ₙ, in the gas"], "method": {"program": "PySCF 2.15.1, with density fitting. Our own code converges most of its orbitals, by direct minimisation, moves the atoms, and does some of its sums in a faster order.", "structures": "Relaxed in ωB97X-D3(BJ) and def2-TZVP (def2-SVP on C and H past 12 atoms), with core potentials beyond Kr, and with diffuse s and p functions for an anion. Differences of its forces gave the harmonic vibrations. Hirshfeld's charges and spins rest on spherical, spin-restricted Hartree–Fock atoms in their ground configurations, with fractional fillings.", "search": "A neutral's shapes, conformers and spins were searched with the learned potential OrbMol-v2, and then with DFT. Each ion was relaxed in its likely spins, first in def2-SVP, from the neutral's structure, from forms that the potential proposed and, with up to 8 atoms, from stretched and bent ones. It's the lowest form that any start reached, even if its bonds changed. Other isomers weren't searched for, and may lie lower.", "energies": "Differences of single points on those structures, with all electrons and scalar relativity (X2C), in x2c-TZVPPall with diffuse s, p and d functions (on H, x2c-TZVPall with a diffuse s). Each electronic state is the lowest found in ωB97X-D3(BJ), and the other methods start from it. Open shells are unrestricted, and so is a singlet where that was found to lower it. The main method is ωB97M-V, whose VV10 term is added after convergence, and B2GP-PLYP is a double hybrid. Each species has the spin that is lowest in ωB97M-V, unless all three other functionals put another lower. PBE0, and r²SCAN more so, tend to spread a hole or an extra electron too widely, which makes such ions too stable. An anion counts only if it holds its electron, in ωB97M-V and at its own structure, since the energy of one that doesn't depends on the basis.", "CCSD(T)": "On BHandHLYP's determinant of the same state, in x2c-QZVPPall with diffuse s to f functions (on H, x2c-TZVPPall with diffuse s and p). The empty orbitals are cut to the natural ones with fillings over about 10⁻⁴, and MP2 adds the rest. The valence is correlated, with the outer core of groups 1 to 12 and the filled d shell of groups 13 and 14. It isn't extrapolated to a complete basis.", "shared_terms": "Every method's value includes the same spin–orbit shift, from two-component X2C with Boettger's screening, in a split-valence basis, with 30% exact and 70% non-collinear Slater exchange, whose spin part is scaled where a transition metal's spin would otherwise change. In tests that scaling itself lowered a state by up to 0.14 eV (2% of an ionisation energy), and which states had it isn't recorded. The shift can also miss much of a degenerate level's lowering, which matters most in small radicals of heavy metals. Adiabatic values and thresholds are for 0 K, with the same unscaled zero-point energies. Vertical ones have none. An affinity is positive where the anion lies below the neutral.", "neutrals_whose_search_was_refined_in_PBE0-D3(BJ)_in_dft": ["O2CH"]}, "checks_against_measurements": ["On 24 measured vertical ionisation energies of transition metals' compounds (d⁰ and d¹⁰ halides and oxides, metallocenes and two carbonyls), ωB97M-V is off by a mean of 0.22 eV (2.3%), which passes the limit of 5% that was set beforehand, as do its trends. It had no case like this one, so this counts as unchecked.", "On 23 measured adiabatic ionisation energies of transition metals' compounds (small oxides, carbonyls, Cp compounds and three monofluorides), ωB97M-V is off by a mean of 0.22 eV (2.9%), which passes the limit of 5% that was set beforehand, as do its trends. It had no case like this one, so this counts as unchecked.", "On 36 measured adiabatic electron affinities of transition metals' compounds (mostly oxides and carbonyls, with only two halides), ωB97M-V is off by a mean of 0.20 eV (9.8%), which passes the limit of 12% that was set beforehand, as do its trends. It had no case like this one, so this counts as unchecked.", "On 14 measured vertical detachment energies (two thirds of them of metal halides' closed-shell anions), ωB97M-V is off by a mean of 0.13 eV (2.7%), but that is too few to judge. It gave no value for 1 more. Its mean signed error is -2.0%, and its largest is 0.22 eV. Its differences between related molecules are 17% off, and 5 of the 5 that are clearly not zero have the right sign. The other methods' mean errors are PBE0-D3(BJ) 11.1% on 14, r²SCAN-D4 15.0% on 14, B2GP-PLYP-D3(BJ) 5.4% on 14, CCSD(T) 1.2% on 14.", "On 16 measured thresholds of dissociative ionisation (of halomethanes, three hydrides and three carbonyls), ωB97M-V is off by a mean of 0.25 eV (2.1%), which passes the limit of 3% that was set beforehand, as do its trends. It had no case like this one, so this counts as unchecked.", "Vertical affinities and the other thresholds have no check of their own."], "check_of_the_search": "120 of these molecules, of up to 25 atoms, were drawn at random and calculated again from other starts, with twice the search. Of 63 main-group ones, 59 kept their ionisation energies and adiabatic affinity within 0.05 eV (about 0.5% of an ionisation energy), and in 1 a value changed by over 0.2 eV or only one search found the ion. Of 57 with a transition metal, 54 kept their ionisation energies and adiabatic affinity within 0.05 eV (about 0.5% of an ionisation energy), and in none a value changed by over 0.2 eV or only one search found the ion.", "check_in_a_second_code": "Psi4 1.11 repeated ωB97M-V's single points for 56 small molecules drawn at random, from its own first guess and with no search for the electronic state. Of 99 adiabatic ionisation energies and affinities, 88 agree within 0.02 eV (about 0.2% of an ionisation energy, or 1% of an affinity), and 9 differ by over 0.1 eV. In 8 of those Psi4's total energies are the higher, as they would be if it stopped in a higher state. The median difference is 0.3 meV. ", "doubts": ["One determinant may give only part of the spin–orbit lowering of the free Rh, so thresholds that produce it may be too high.", "One determinant may give only part of the spin–orbit lowering of the free Rh⁺, so thresholds that produce it may be too high.", "One determinant may give only part of the spin–orbit lowering of the free Rh⁻, so thresholds that produce it may be too high.", "Some of these results are doubtful; see the notes after them."], "ionisation": {"vertical_ionisation_energy": {"eV": {"ωB97M-V": 8.93, "PBE0-D3(BJ)": 8.73, "r²SCAN-D4": 8.57, "B2GP-PLYP-D3(BJ)": 8.9, "CCSD(T)": 8.85}, "agreement": "They agree on its sign, and span 0.36 eV (4% of ωB97M-V's).", "of_which_eV": {"spin–orbit": 0.0}}, "adiabatic_ionisation_energy": {"eV": {"ωB97M-V": 8.37, "PBE0-D3(BJ)": 8.34, "r²SCAN-D4": 8.23, "B2GP-PLYP-D3(BJ)": 8.42, "CCSD(T)": 8.29}, "agreement": "They agree on its sign, and span 0.19 eV (2% of ωB97M-V's).", "of_which_eV": {"zero-point": 0.02, "spin–orbit": -0.01}}, "the_ion's_relaxation_from_the_neutral's_structure_in_ωB97M-V_eV": -0.57, "the_orbital_that_is_emptied_in_ωB97M-V": {"percent_on": {"Rh 4d": 96, "O 2p": 4}, "rms_radius_Å": 1.0, "without_that_electron_it_is_a": "quartet"}}, "attachment": {"vertical_electron_affinity": {"eV": {"ωB97M-V": 0.79, "PBE0-D3(BJ)": 0.97, "r²SCAN-D4": 1.09, "B2GP-PLYP-D3(BJ)": 0.94, "CCSD(T)": 1.03}, "agreement": "They agree on its sign, and span 0.30 eV (38% of ωB97M-V's).", "of_which_eV": {"spin–orbit": 0.0}}, "adiabatic_electron_affinity": {"eV": {"ωB97M-V": 0.91, "PBE0-D3(BJ)": 1.09, "r²SCAN-D4": 1.17, "B2GP-PLYP-D3(BJ)": 1.08, "CCSD(T)": 1.09}, "agreement": "They agree on its sign, and span 0.26 eV (29% of ωB97M-V's).", "of_which_eV": {"zero-point": 0.01, "spin–orbit": 0.0}}, "anion's_vertical_detachment_energy": {"eV": {"ωB97M-V": 1.23, "PBE0-D3(BJ)": 1.42, "r²SCAN-D4": 1.53, "B2GP-PLYP-D3(BJ)": 1.4, "CCSD(T)": 1.48}, "agreement": "They agree on its sign, and span 0.30 eV (24% of ωB97M-V's).", "of_which_eV": {"spin–orbit": 0.0}}, "the_ion's_relaxation_from_the_neutral's_structure_in_ωB97M-V_eV": -0.11, "the_extra_electron's_orbital_in_the_relaxed_anion_in_ωB97M-V": {"percent_on": {"Rh 5s": 78, "O 2p": 5, "beyond the free atoms' filled and partly filled shells": 14}, "rms_radius_Å": 2.3, "without_that_electron_it_is_a": "triplet"}}, "breaking": {"a_threshold_is": "The least energy that an electron has to bring, for two parts at rest in their lowest forms. An ion can appear later than that, since no barrier or rate of breaking is calculated, and attachment happens only at the molecule's resonances, which aren't calculated either. A negative threshold means that the step gives out energy. To break a bond into neutrals or an ion pair, an electron usually has to excite the molecule first, which can take several eV more than the energy given. Only the breaks that are listed were calculated, and another, such as one within a ligand or the loss of H2 or HX, may need less.", "breaks": [{"parts": [{"species": "Rh", "name": "rhodium atom", "spins": {"Rh": "quartet", "Rh⁺": "triplet", "Rh⁻": "triplet"}, "in_ωB97M-V_eV": {"adiabatic ionisation energy": 7.11, "adiabatic electron affinity": 1.0}}, {"species": "O2CH", "name": "the neutral radical of the formato ligand", "spins": {"O2CH": "doublet", "O2CH⁺": "singlet", "O2CH⁻": "singlet"}, "in_ωB97M-V_eV": {"adiabatic ionisation energy, to O2CH⁺ (rearranged)": 7.45, "adiabatic electron affinity": 3.5}, "notes": ["O2CH⁺ has 1 stretched or broken C–H bond (1.91 Å) and 1 new O–H contact at a bonding distance (0.99 Å).", "In the search's def2-SVP, the lowest form with the neutral's bonds is a triplet 4.2 eV higher, which may not be a minimum."]}], "thresholds": [{"bond dissociation energy at 0 K": "Rh(O2CH) → Rh + O2CH", "eV": {"ωB97M-V": 3.95, "PBE0-D3(BJ)": 3.51, "r²SCAN-D4": 3.49, "B2GP-PLYP-D3(BJ)": 3.82, "CCSD(T)": 3.83}, "agreement": "They agree on its sign, and span 0.46 eV (12% of ωB97M-V's).", "of_which_eV": {"zero-point": -0.14, "spin–orbit": -0.01}}, {"dissociative ionisation": "e⁻ + Rh(O2CH) → Rh⁺ + O2CH + 2 e⁻", "eV": {"ωB97M-V": 11.06, "PBE0-D3(BJ)": 11.04, "r²SCAN-D4": 11.2, "B2GP-PLYP-D3(BJ)": 11.21, "CCSD(T)": 11.26}, "agreement": "They agree on its sign, and span 0.22 eV (2% of ωB97M-V's).", "of_which_eV": {"zero-point": -0.14, "spin–orbit": -0.01}, "dissociation_energy_of_Rh(O2CH)⁺_into_these_in_ωB97M-V_eV": 2.69}, {"dissociative ionisation": "e⁻ + Rh(O2CH) → Rh + O2CH⁺ (rearranged) + 2 e⁻", "eV": {"ωB97M-V": 11.4, "PBE0-D3(BJ)": 11.17, "r²SCAN-D4": 11.3, "B2GP-PLYP-D3(BJ)": 11.17, "CCSD(T)": 11.25}, "agreement": "They agree on its sign, and span 0.23 eV (2% of ωB97M-V's).", "of_which_eV": {"zero-point": -0.04, "spin–orbit": -0.01}, "dissociation_energy_of_Rh(O2CH)⁺_into_these_in_ωB97M-V_eV": 3.02}, {"dissociative attachment": "e⁻ + Rh(O2CH) → Rh⁻ + O2CH", "eV": {"ωB97M-V": 2.95, "PBE0-D3(BJ)": 2.6, "r²SCAN-D4": 2.48, "B2GP-PLYP-D3(BJ)": 2.85, "CCSD(T)": 2.69}, "agreement": "They agree on its sign, and span 0.47 eV (16% of ωB97M-V's).", "of_which_eV": {"zero-point": -0.14, "spin–orbit": -0.02}, "dissociation_energy_of_Rh(O2CH)⁻_into_these_in_ωB97M-V_eV": 3.86}, {"dissociative attachment": "e⁻ + Rh(O2CH) → Rh + O2CH⁻", "eV": {"ωB97M-V": 0.46, "PBE0-D3(BJ)": 0.18, "r²SCAN-D4": 0.29, "B2GP-PLYP-D3(BJ)": 0.2, "CCSD(T)": 0.25}, "agreement": "They agree on its sign, and span 0.28 eV (61% of ωB97M-V's).", "of_which_eV": {"zero-point": -0.08, "spin–orbit": -0.01}, "dissociation_energy_of_Rh(O2CH)⁻_into_these_in_ωB97M-V_eV": 1.36}, {"ion pair": "e⁻ + Rh(O2CH) → Rh⁺ + O2CH⁻ + e⁻", "eV": {"ωB97M-V": 7.57, "PBE0-D3(BJ)": 7.71, "r²SCAN-D4": 7.99, "B2GP-PLYP-D3(BJ)": 7.6, "CCSD(T)": 7.69}, "agreement": "They agree on its sign, and span 0.42 eV (6% of ωB97M-V's).", "of_which_eV": {"zero-point": -0.08, "spin–orbit": -0.01}}]}], "notes": ["In ωB97M-V the lowest dissociative ionisation here is e⁻ + Rh(O2CH) → Rh⁺ + O2CH + 2 e⁻, at 11.06 eV. Another is lower in B2GP-PLYP-D3(BJ) and CCSD(T).", "In ωB97M-V the lowest dissociative attachment here is e⁻ + Rh(O2CH) → Rh + O2CH⁻, at 0.46 eV. It's the lowest in the other methods too."]}, "structures": [{"species": "Rh(O2CH)", "spin": "triplet", "⟨S²⟩_in_ωB97M-V": 2.0, "spins_relaxed": ["singlet", "triplet", "quintet"], "electronic_energies_of_other_low_spins_over_this_one_eV": {"singlet": {"ωB97M-V": 0.22, "PBE0-D3(BJ)": 0.31, "r²SCAN-D4": 0.39, "B2GP-PLYP-D3(BJ)": 0.36, "note": "This is a mixture of spins (⟨S²⟩ is 0.77 in ωB97M-V), so the pure singlet's gap may differ much."}}, "starts_relaxed": {"by the learned potential": 58, "by DFT": 15}, "in_ωB97X-D3(BJ)": {"parts": [{"part": "Rh", "count": 1, "Hirshfeld_charge_e": 0.43, "Hirshfeld_spin": 1.87}, {"part": "O2CH", "count": 1, "distances_Å": {"Rh–O": [2.217, 2.222]}, "Hirshfeld_charge_e": -0.43, "Hirshfeld_spin": 0.13}], "angles_degrees": {"O–Rh–O": [60]}, "zero_point_energy_eV": 0.63, "harmonic_wavenumbers_cm⁻¹": "212 313 339 813 1078 1335 1412 1608 3055", "atoms_Å": "Rh 0.000 0.000 0.000; O -1.717 1.402 0.029; C -2.497 0.413 0.012; O -2.082 -0.776 -0.011; H -3.582 0.596 0.018"}}, {"species": "Rh(O2CH)⁺", "spin": "doublet", "⟨S²⟩_in_ωB97M-V": 0.75, "spins_relaxed": ["doublet", "quartet"], "electronic_energies_of_other_low_spins_over_this_one_eV": {"quartet": {"ωB97M-V": 0.36, "PBE0-D3(BJ)": 0.21, "r²SCAN-D4": 0.19, "B2GP-PLYP-D3(BJ)": 0.28}}, "starts_relaxed": {"by the learned potential": 32, "by DFT": 6}, "in_ωB97X-D3(BJ)": {"parts": [{"part": "Rh", "count": 1, "Hirshfeld_charge_e": 0.92, "Hirshfeld_spin": 0.99}, {"part": "O2CH", "count": 1, "distances_Å": {"Rh–O": [1.973, 1.973]}, "Hirshfeld_charge_e": 0.08, "Hirshfeld_spin": 0.01}], "angles_degrees": {"O–Rh–O": [65]}, "zero_point_energy_eV": 0.653, "harmonic_wavenumbers_cm⁻¹": "350 427 488 864 1073 1246 1418 1487 3186", "atoms_Å": "Rh 0.000 0.000 0.000; O -1.465 1.321 0.021; C -2.326 0.381 0.011; O -1.811 -0.784 -0.004; H -3.404 0.558 0.016"}}, {"species": "Rh(O2CH)⁻", "spin": "quartet", "⟨S²⟩_in_ωB97M-V": 3.75, "spins_relaxed": ["doublet", "quartet"], "electronic_energies_of_other_low_spins_over_this_one_eV": {"doublet": {"ωB97M-V": -0.01, "PBE0-D3(BJ)": 0.1, "r²SCAN-D4": 0.1, "B2GP-PLYP-D3(BJ)": 0.15, "note": "This is a mixture of spins (⟨S²⟩ is 1.24 in ωB97M-V), so the pure doublet's gap may differ much."}}, "starts_relaxed": {"by the learned potential": 28, "by DFT": 7}, "in_ωB97X-D3(BJ)": {"parts": [{"part": "Rh", "count": 1, "Hirshfeld_charge_e": -0.33, "Hirshfeld_spin": 2.89}, {"part": "O2CH", "count": 1, "distances_Å": {"Rh–O": [2.459, 2.471]}, "Hirshfeld_charge_e": -0.67, "Hirshfeld_spin": 0.11}], "angles_degrees": {"O–Rh–O": [54]}, "zero_point_energy_eV": 0.616, "harmonic_wavenumbers_cm⁻¹": "134 225 409 795 1069 1363 1405 1655 2874", "atoms_Å": "Rh 0.000 0.000 0.000; O 0.416 -2.070 1.260; C -0.409 -1.711 2.132; O -1.071 -0.647 2.131; H -0.569 -2.404 2.991"}}], "notes_on_the_results": {"doubts": ["The doublet of Rh(O2CH)⁻ lies too close to its quartet to be sure of its spin.", "The doublet of Rh lies too close to its quartet to be sure of its spin."]}, "run_times": ["search over shapes, conformers and spins, with the learned potential OrbMol-v2 (5 atoms): 22 s on 4 vCPUs (AMD EPYC).", "ωB97X-D3(BJ) relaxations of a neutral species, with its vibrations, and its single points in four functionals and with spin–orbit coupling, and its ions at that structure, its Hartree–Fock orbitals and its dipole in small fields, in PySCF, 3 runs (1 to 5 atoms): 111 to 1,017 s each on 4 vCPUs (AMD EPYC).", "CCSD(T) in a quadruple-zeta basis, in PySCF, 6 runs (5 atoms): 250 to 1,060 s each on 16 vCPUs (AMD EPYC).", "search over the ions' shapes, conformers and spins, with the learned potential OrbMol-v2, 2 runs (4 to 5 atoms): 26 to 30 s each on 4 vCPUs (AMD EPYC).", "ωB97X-D3(BJ) relaxations of a cation, with its vibrations, and its single points in four functionals and with spin–orbit coupling, in PySCF, 3 runs (1 to 5 atoms): 38 to 561 s each on 4 vCPUs (AMD EPYC).", "ωB97X-D3(BJ) relaxations of an anion, with its vibrations, and its single points in four functionals and with spin–orbit coupling, in PySCF, 3 runs (1 to 5 atoms): 69 to 785 s each on 4 vCPUs (AMD EPYC).", "CCSD(T) in a quadruple-zeta basis, in PySCF, 6 runs (1 to 4 atoms): 13 to 82 s each on 4 vCPUs (AMD EPYC)."]}